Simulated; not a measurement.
{"material": "amorphous SiO₂/largely crystalline HfO₂ with an oxide layer of 50% In and 50% Nb, at 10.9×10¹⁴ cations/cm²", "family": "thinner and thicker dipole layers between amorphous silica and largely crystalline hafnia", "design": {"dopant": "Nb", "codopant": "In", "share": 50, "cations": 12}, "added_cations_1e14_per_cm2": {"In": 5.44, "Nb": 5.44}, "method": "Learned potentials made this structure. NEP89 quenched the two films, and PET-MAD relaxed them, and then, with every mass set to 25 u, melted the middle of the stack at 5000 K, held it at 3200 K for 4.5 ps, cooled it to 1400 K in 9 ps and then to 100 K, and relaxed it. r²SCAN at 500 eV (PAW, Γ point, dipole correction) then relaxed it for up to 12 steps, towards 0.12 eV/Å. Atoms tagged 0 stayed where the potentials put them, and those tagged 2 moved as one body. The undoped stacks' and crystalline oxides' values were calculated beforehand in the DFT code, with the same PAW files. A threshold shift is the vacuum step of a blank, which is the same stack with a layer of HfO₂, less this stack's. The blank's layer has as many cations as this one. What HSE06 adds to the blank is taken from a blank with eight. No cell was tested for whether bonds still join the silica to the hafnia.", "check_against_measurements": "At this dose the method failed its check. With La, Al and Y, mean shifts from the blank were 0.37 V off, where predicting no shift gives 0.29, though the three came out in the measured order. From the stack with no layer, which wasn't the check's zero, they were 0.20 V off. The measured values were interpolated or scaled from other doses, and the other elements and quantities are unchecked at this one. No measured shift was compared for In. No measured shift was compared for Nb.", "limits": "There is no silicon channel, gate metal or fixed charge, and the layer was put at the interface by hand. The potentials have no explicit long-range electrostatics. PET-MAD's energies favour large dipoles more than r²SCAN's do, so it probably exaggerates differences between layers. The slab's free faces can set its gap. The melt's height is fixed by an assumed volume for each oxide, which the added thickness mostly repeats.", "note": "This is one small glass. Its step scatters from glass to glass by 0.6 to 1.2 V, depending on the layer, so only the mean of many is a prediction. A state's shares are as the DFT code divides it among the atoms, and another division would give other shares.", "zero_of_the_shifts": "The blank only adds HfO₂ to HfO₂, which should shift nothing, yet its vacuum step lies 0.41 ± 0.05 V from that of the stack with no layer, for an unknown cause. So the zero of these shifts is unsure by about that much, and those from the blank were mostly more negative than the measured ones. This layer's mean shift is negative from the blank and positive from the stack with no layer, so the calculation doesn't show which way it moves a threshold.", "threshold_shift_of_all_cells_V": {"mean": -0.185, "standard_error": 0.071, "cells": 127, "mean_from_the_stack_with_no_layer": 0.226}, "r2SCAN": {"vacuum_step_hafnia_less_silica_eV": -1.117, "slab_gap_eV": 2.182, "highest_filled_state_shares": {"O": 0.95, "Si": 0.0, "Hf": 0.04, "In": 0.0, "Nb": 0.0}, "lowest_empty_state_shares": {"O": 0.42, "Si": 0.01, "Hf": 0.02, "In": 0.48, "Nb": 0.06}, "threshold_shift_V": -0.661, "largest_force_left_eV_per_angstrom": 0.495, "dopants": {"In": {"effective_coordination_number": 4.79, "oxygen_bond_angstrom": 2.141, "share_of_its_oxygens_on_Si": 0.11, "share_of_its_oxygens_on_Hf": 0.63}, "Nb": {"effective_coordination_number": 4.87, "oxygen_bond_angstrom": 1.933, "share_of_its_oxygens_on_Si": 0.04, "share_of_its_oxygens_on_Hf": 0.59}}, "Si_O_Si_bridges": 46, "oxygens_on_one_Si": 4, "O_O_bonds": 0}, "structure_from_the_learned_potentials": {"cell_angstrom": [10.5, 10.5, 31.0], "elements": "O O O Si O O Si Si O O O O O O Si O O Si Si O O O Si O O Si Si Si Si O O O Si Si O O O O O O O O O Si O Si O O O O O O Si Si Si O Si O Si O Si O O Si O Si Si O O O O O O O Hf O O O Hf O O O Hf O O O O Hf Hf Hf O Hf Hf Hf O Hf Hf O Hf O Hf Hf O O O Hf Hf O O O O O Hf O O O Hf O O O Hf Hf O Hf O Hf Hf O O O O O O O O O Hf O O O O O O O O O O O In O In O O O Nb O O O In O O O O Nb In O O O Nb Nb O O O Nb In Nb O O In O", "tags": "001010111011001110000110000011110101011110001100110011000111111100001100212122211211121222112121112111212212211112122212222121111112221122221212111111111111111111111111111111111111", "positions_angstrom": [[1.993, 1.491, 8.944], [4.124, 2.274, 7.548], [2.015, 9.155, 12.393], [9.264, 4.665, 6.023], [8.664, 8.72, 9.97], [5.684, 2.677, 5.516], [4.932, 9.814, 9.566], [3.887, 3.978, 11.186], [8.263, 0.634, 10.54], [8.797, 4.752, 7.578], [7.163, 6.732, 10.914], [0.975, 5.707, 9.72], [2.145, 7.383, 8.008], [10.11, 0.345, 8.7], [6.556, 5.261, 10.791], [9.977, 8.39, 12.447], [3.666, 3.549, 9.659], [0.971, 0.713, 7.937], [4.201, 2.12, 5.942], [4.209, 0.537, 5.58], [8.827, 8.846, 6.033], [4.496, 2.713, 11.971], [8.733, 10.203, 9.297], [0.707, 1.694, 6.654], [6.186, 9.282, 6.012], [2.077, 8.446, 6.775], [9.853, 7.606, 6.343], [4.667, 9.713, 6.4], [5.156, 1.256, 11.789], [4.437, 8.163, 12.996], [6.61, 1.303, 12.522], [6.689, 4.696, 9.258], [0.854, 7.152, 8.972], [8.945, 3.658, 11.365], [7.365, 2.613, 7.647], [5.002, 5.161, 11.235], [4.688, 10.034, 7.989], [3.736, 9.202, 10.487], [1.321, 6.622, 12.165], [0.838, 8.255, 10.166], [0.584, 1.569, 15.272], [10.065, 7.369, 7.969], [2.804, 2.816, 5.369], [7.881, 3.848, 8.565], [5.283, 0.777, 10.235], [8.169, 0.962, 12.139], [1.689, 9.894, 7.38], [1.978, 3.761, 7.646], [7.531, 4.378, 11.753], [6.1, 8.72, 9.659], [3.549, 8.567, 6.1], [7.71, 10.076, 8.036], [3.618, 9.245, 12.135], [1.12, 5.283, 11.303], [2.926, 2.761, 8.515], [8.186, 3.61, 5.35], [1.425, 3.113, 6.26], [7.065, 9.118, 12.082], [9.312, 9.08, 13.733], [8.886, 0.074, 13.29], [7.258, 8.322, 10.713], [10.253, 4.532, 11.716], [4.226, 0.2, 12.58], [0.92, 8.139, 11.789], [9.304, 6.249, 5.606], [7.235, 2.443, 6.025], [7.643, 9.903, 6.426], [7.726, 0.898, 5.734], [8.864, 3.353, 9.763], [2.413, 4.389, 11.684], [0.268, 4.088, 5.69], [0.856, 7.983, 5.791], [8.31, 4.869, 25.597], [9.429, 8.38, 21.972], [1.766, 3.116, 25.221], [7.576, 7.933, 17.172], [8.308, 1.37, 25.593], [0.294, 10.118, 23.836], [9.681, 8.367, 24.123], [4.072, 1.324, 22.048], [1.43, 3.359, 20.003], [0.292, 3.119, 23.834], [5.493, 8.474, 20.345], [10.371, 8.085, 18.013], [9.487, 4.847, 22.008], [3.017, 10.124, 23.638], [1.644, 4.903, 21.882], [1.767, 10.117, 25.224], [1.767, 6.616, 25.217], [7.017, 6.617, 25.225], [9.351, 6.573, 20.152], [2.821, 3.004, 21.485], [4.433, 8.369, 24.12], [2.837, 10.116, 21.505], [3.061, 8.369, 25.59], [8.217, 10.168, 21.459], [7.962, 6.612, 21.547], [6.904, 3.249, 19.619], [7.013, 3.117, 25.222], [4.24, 2.901, 20.041], [8.03, 3.045, 21.545], [6.087, 6.594, 17.654], [0.618, 1.368, 25.65], [2.917, 10.34, 17.24], [3.061, 4.867, 25.588], [9.68, 1.367, 24.122], [8.587, 3.758, 18.283], [5.87, 8.371, 25.65], [5.543, 3.116, 23.832], [4.231, 8.393, 22.025], [9.32, 1.38, 22.028], [1.351, 6.473, 19.964], [5.564, 1.419, 19.81], [3.019, 6.619, 23.634], [10.368, 4.841, 18.477], [5.545, 6.619, 23.835], [4.428, 1.367, 24.122], [0.62, 4.87, 25.647], [10.359, 9.099, 15.003], [8.268, 10.118, 23.639], [7.016, 10.118, 25.222], [9.679, 4.868, 24.122], [8.311, 8.367, 25.595], [6.817, 9.924, 17.496], [0.62, 8.365, 25.648], [2.788, 6.696, 21.497], [0.147, 8.26, 20.245], [6.86, 1.339, 21.401], [8.57, 1.816, 18.033], [1.606, 8.37, 21.781], [6.955, 8.414, 21.733], [8.267, 6.618, 23.639], [0.295, 6.617, 23.828], [5.868, 4.867, 25.647], [6.908, 9.958, 19.632], [7.444, 5.129, 17.299], [4.432, 4.867, 24.118], [5.867, 1.367, 25.648], [3.014, 3.113, 23.635], [3.059, 1.369, 25.598], [4.117, 4.977, 21.842], [8.265, 3.121, 23.638], [8.729, 10.141, 16.791], [5.547, 10.118, 23.829], [8.112, 8.231, 14.477], [9.031, 2.336, 12.258], [5.994, 9.972, 15.606], [3.565, 1.284, 15.127], [5.437, 4.706, 20.239], [2.355, 5.17, 15.958], [8.355, 4.988, 15.306], [4.729, 5.096, 18.278], [5.227, 8.553, 18.091], [2.956, 2.941, 17.166], [9.388, 8.266, 16.469], [2.401, 7.538, 17.358], [4.288, 10.209, 19.996], [3.78, 7.4, 19.825], [6.137, 8.79, 13.917], [5.759, 1.139, 17.801], [7.775, 1.734, 15.373], [9.806, 6.438, 15.915], [0.575, 1.283, 17.698], [0.302, 4.862, 20.492], [5.616, 1.57, 15.551], [6.451, 6.661, 19.832], [9.693, 10.087, 20.064], [6.973, 4.829, 21.735], [3.146, 8.847, 18.309], [9.405, 1.553, 16.265], [9.452, 3.233, 20.115], [1.838, 9.435, 19.584], [5.143, 3.569, 15.499], [4.029, 4.634, 16.509], [0.251, 1.421, 19.703], [2.213, 1.465, 16.36], [5.054, 6.257, 16.032], [1.655, 1.213, 21.277], [0.959, 6.013, 17.211], [9.452, 3.536, 16.376]]}, "structure_after_r2SCAN": {"cell_angstrom": [10.5, 10.5, 31.0], "elements": "O O O Si O O Si Si O O O O O O Si O O Si Si O O O Si O O Si Si Si Si O O O Si Si O O O O O O O O O Si O Si O O O O O O Si Si Si O Si O Si O Si O O Si O Si Si O O O O O O O Hf O O O Hf O O O Hf O O O O Hf Hf Hf O Hf Hf Hf O Hf Hf O Hf O Hf Hf O O O Hf Hf O O O O O Hf O O O Hf O O O Hf Hf O Hf O Hf Hf O O O O O O O O O Hf O O O O O O O O O O O In O In O O O Nb O O O In O O O O Nb In O O O Nb Nb O O O Nb In Nb O O In O", "tags": "001010111011001110000110000011110101011110001100110011000111111100001100212122211211121222112121112111212212211112122212222121111112221122221212111111111111111111111111111111111111", "positions_angstrom": [[1.993, 1.491, 8.944], [4.124, 2.274, 7.548], [1.974, 9.269, 12.353], [9.264, 4.665, 6.023], [8.651, 8.805, 10.059], [5.684, 2.677, 5.516], [4.917, 9.857, 9.567], [3.857, 4.051, 11.164], [8.151, 0.729, 10.468], [8.797, 4.752, 7.578], [7.198, 6.732, 10.787], [0.958, 5.72, 9.739], [2.145, 7.383, 8.008], [10.11, 0.345, 8.7], [6.536, 5.288, 10.751], [9.996, 8.425, 12.388], [3.633, 3.594, 9.653], [0.971, 0.713, 7.937], [4.201, 2.12, 5.942], [4.209, 0.537, 5.58], [8.827, 8.846, 6.033], [4.446, 2.79, 11.965], [8.711, 10.24, 9.293], [0.707, 1.694, 6.654], [6.186, 9.282, 6.012], [2.077, 8.446, 6.775], [9.853, 7.606, 6.343], [4.667, 9.713, 6.4], [5.083, 1.328, 11.759], [4.334, 8.236, 13.044], [6.557, 1.449, 12.484], [6.655, 4.648, 9.252], [0.854, 7.152, 8.972], [8.937, 3.75, 11.357], [7.365, 2.613, 7.647], [4.98, 5.229, 11.211], [4.688, 10.034, 7.989], [3.724, 9.239, 10.486], [1.346, 6.696, 12.164], [0.851, 8.287, 10.131], [0.891, 2.466, 14.89], [10.065, 7.369, 7.969], [2.804, 2.816, 5.369], [7.881, 3.848, 8.565], [5.223, 0.843, 10.218], [8.106, 1.094, 12.045], [1.689, 9.894, 7.38], [1.978, 3.761, 7.646], [7.502, 4.422, 11.747], [6.106, 8.801, 9.709], [3.549, 8.567, 6.1], [7.71, 10.076, 8.036], [3.587, 9.31, 12.128], [1.105, 5.344, 11.324], [2.926, 2.761, 8.515], [8.186, 3.61, 5.35], [1.425, 3.113, 6.26], [6.975, 8.976, 12.195], [9.359, 9.221, 13.605], [8.731, 0.108, 13.144], [7.234, 8.34, 10.761], [10.204, 4.666, 11.778], [4.176, 0.274, 12.564], [0.948, 8.204, 11.742], [9.304, 6.249, 5.606], [7.235, 2.443, 6.025], [7.643, 9.903, 6.426], [7.726, 0.898, 5.734], [8.892, 3.423, 9.768], [2.387, 4.438, 11.701], [0.268, 4.088, 5.69], [0.856, 7.983, 5.791], [8.639, 5.808, 25.296], [9.765, 9.321, 21.664], [2.095, 4.055, 24.92], [8.054, 8.834, 17.136], [8.637, 2.308, 25.292], [0.623, 11.056, 23.535], [10.01, 9.305, 23.821], [4.402, 2.259, 21.739], [1.798, 4.272, 19.701], [0.621, 4.057, 23.533], [5.871, 9.417, 20.066], [10.93, 9.193, 17.884], [9.812, 5.776, 21.705], [3.346, 11.063, 23.337], [1.956, 5.867, 21.561], [2.095, 11.056, 24.922], [2.096, 7.554, 24.916], [7.346, 7.555, 24.924], [9.771, 7.487, 19.867], [3.183, 3.917, 21.174], [4.762, 9.308, 23.818], [3.21, 11.069, 21.216], [3.39, 9.308, 25.288], [8.576, 11.114, 21.15], [8.327, 7.533, 21.255], [7.266, 4.195, 19.231], [7.342, 4.055, 24.921], [4.611, 3.813, 19.716], [8.368, 3.979, 21.256], [6.451, 7.562, 17.429], [0.947, 2.306, 25.348], [3.33, 11.326, 16.952], [3.39, 5.805, 25.287], [10.009, 2.306, 23.821], [8.934, 4.683, 17.96], [6.198, 9.309, 25.349], [5.871, 4.054, 23.53], [4.578, 9.345, 21.707], [9.642, 2.324, 21.728], [1.766, 7.345, 19.538], [5.964, 2.345, 19.414], [3.348, 7.557, 23.332], [10.75, 5.665, 18.136], [5.874, 7.557, 23.534], [4.757, 2.305, 23.821], [0.948, 5.808, 25.346], [10.479, 9.664, 14.717], [8.597, 11.056, 23.337], [7.345, 11.056, 24.921], [10.007, 5.806, 23.821], [8.64, 9.306, 25.294], [7.198, 10.839, 17.143], [0.949, 9.303, 25.347], [3.17, 7.617, 21.173], [0.541, 9.211, 20.008], [7.203, 2.297, 21.042], [9.092, 2.757, 17.7], [1.965, 9.251, 21.486], [7.317, 9.338, 21.431], [8.596, 7.556, 23.338], [0.624, 7.555, 23.527], [6.197, 5.806, 25.345], [7.28, 10.906, 19.31], [7.843, 6.152, 17.023], [4.76, 5.806, 23.816], [6.196, 2.305, 25.347], [3.343, 4.051, 23.334], [3.388, 2.307, 25.296], [4.452, 5.887, 21.51], [8.593, 4.059, 23.337], [9.161, 11.038, 16.526], [5.876, 11.057, 23.528], [8.326, 8.157, 14.412], [9.047, 2.4, 12.208], [6.355, 10.524, 15.332], [3.942, 2.084, 14.784], [5.782, 5.626, 19.911], [2.868, 6.127, 15.651], [8.896, 6.298, 15.196], [5.139, 5.996, 17.835], [5.621, 9.482, 17.806], [3.381, 3.871, 16.705], [9.836, 9.167, 16.469], [2.885, 8.514, 17.048], [4.675, 11.148, 19.673], [4.212, 8.266, 19.525], [6.026, 8.821, 14.058], [6.162, 2.039, 17.408], [8.101, 2.387, 15.017], [10.471, 7.371, 15.973], [1.034, 2.236, 17.324], [0.626, 5.776, 20.195], [5.99, 2.249, 15.031], [6.823, 7.568, 19.53], [10.087, 11.042, 19.794], [7.308, 5.756, 21.402], [3.555, 9.86, 18.021], [9.739, 2.454, 15.894], [9.79, 4.175, 19.816], [2.27, 10.385, 19.339], [5.552, 4.375, 15.053], [4.518, 5.482, 16.067], [0.634, 2.36, 19.34], [2.566, 2.394, 15.976], [5.633, 7.256, 15.609], [2.002, 2.142, 20.958], [1.624, 6.874, 17.174], [9.531, 4.469, 15.876]]}, "run_times": ["melt and quench of 2 cells with the learned potential PET-MAD, 64 runs (180 atoms): 2,372 to 5,645 s each on 4 vCPUs (AMD EPYC, Intel Xeon).", "r²SCAN relaxation, 128 runs (180 atoms): 135 to 1,018 s each on 16 vCPUs (AMD EPYC, Intel Xeon).", "HSE06 single point, 4 runs (180 atoms): 771 to 895 s each on 16 vCPUs (AMD EPYC)."]}